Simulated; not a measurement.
{"series": "Wet etching by water, with 3 further water molecules: Ge(GeH₃)–H, with H or F on the centre", "what_changes": "the number of F groups on the centre", "about": "These values are gathered from the members' own records, and the series may have further members that aren't given here. A pair of members is compared in the methods that have both. The methods disagree on it if two put it in opposite orders, each by more than any stated margin, and it's otherwise too close to tell if one is within that margin. Signs are counted likewise. A percentage is null where the mean size is within the margin. Agreement between methods doesn't show that they're right.", "quantities": [{"quantity": "the free-energy barrier at 25 °C, in kJ/mol, as the largest rise from the separate reactants, their complex or an intermediate", "methods_and_checks": ["Each cluster is a free molecule, whose name gives the bond that breaks after a dash, or as atoms 1 and 2 of its SMILES, and one step's rate isn't a film's etch rate. The functionals' values are def2-TZVPD single points by PySCF 2.15.1, in SMD water unless another continuum is named, on B3LYP-D4's structures, which a learned potential proposed, and with B3LYP-D4's vibrations. Any CCSD(T) is Psi4 1.11's DLPNO, with MP2's correction to the basis limit and ωB97M-V's solvation. The separate reactants are the cluster alone, and the etchant with its waters, each at 1 mol/L but for water, which is pure. Every method's barrier is along the path whose top is the lowest found by ωB97M-V, though it may start from a minimum beside that path, and every method's highest free energy is on that same path, which needn't be the lowest by the other methods. These calculations missed their check against measurements. ωB97M-V's barriers are 13 kJ/mol (17%) off on average for molecules in water, and order 49 of 53 clearly different pairs rightly, but its differences are about as far off as the measured ones are large. Against films' etch rates it's 27 kJ/mol (30%) off for Si, Ge and their compounds, and 44 (54%) too low for metals' oxides. It orders only 24 of 35 clear pairs of films rightly, and wrongly makes nitride faster than silica in dilute HF, and Ge slower than Si in H₂O₂."], "members": [{"member": "GeH₂(GeH₃)–H", "note": "Direct.", "ωB97M-V": 189.3, "PBE0-D3(BJ)": 177.7, "r²SCAN-D4": 167.7, "LC-ωPBE-D3(BJ)": 189.8, "ωB97M-V in C-PCM": 200.4}, {"member": "GeH(GeH₃)F–H", "note": "Associative.", "ωB97M-V": 142.3, "PBE0-D3(BJ)": 128.3, "r²SCAN-D4": 114.7, "LC-ωPBE-D3(BJ)": 140.1, "ωB97M-V in C-PCM": 150.0}], "agreement": {"margin": 4.0, "all methods": {"on_each_member's_sign": {"agree": 2, "disagree": 0}, "on_each_pair's_order": {"agree": 1, "disagree": 0}}, "PBE0-D3(BJ) against ωB97M-V": {"on_each_member's_sign": {"agree": 2, "disagree": 0}, "on_each_pair's_order": {"agree": 1, "disagree": 0}, "mean_difference": -12.8, "mean_absolute_difference_as_percent_of_the_mean_size": 7.7, "mean_absolute_difference_in_changes_between_members_as_percent_of_their_mean_size": 5.1}, "r²SCAN-D4 against ωB97M-V": {"on_each_member's_sign": {"agree": 2, "disagree": 0}, "on_each_pair's_order": {"agree": 1, "disagree": 0}, "mean_difference": -24.6, "mean_absolute_difference_as_percent_of_the_mean_size": 14.8, "mean_absolute_difference_in_changes_between_members_as_percent_of_their_mean_size": 12.8}, "LC-ωPBE-D3(BJ) against ωB97M-V": {"on_each_member's_sign": {"agree": 2, "disagree": 0}, "on_each_pair's_order": {"agree": 1, "disagree": 0}, "mean_difference": -0.85, "mean_absolute_difference_as_percent_of_the_mean_size": 0.8, "mean_absolute_difference_in_changes_between_members_as_percent_of_their_mean_size": 5.7}, "ωB97M-V in C-PCM against ωB97M-V": {"on_each_member's_sign": {"agree": 2, "disagree": 0}, "on_each_pair's_order": {"agree": 1, "disagree": 0}, "mean_difference": 9.4, "mean_absolute_difference_as_percent_of_the_mean_size": 5.7, "mean_absolute_difference_in_changes_between_members_as_percent_of_their_mean_size": 7.2}}}, {"quantity": "the path's highest free energy above the separate reactants at 25 °C, in kJ/mol", "methods_and_checks": ["Each cluster is a free molecule, whose name gives the bond that breaks after a dash, or as atoms 1 and 2 of its SMILES, and one step's rate isn't a film's etch rate. The functionals' values are def2-TZVPD single points by PySCF 2.15.1, in SMD water unless another continuum is named, on B3LYP-D4's structures, which a learned potential proposed, and with B3LYP-D4's vibrations. Any CCSD(T) is Psi4 1.11's DLPNO, with MP2's correction to the basis limit and ωB97M-V's solvation. The separate reactants are the cluster alone, and the etchant with its waters, each at 1 mol/L but for water, which is pure. Every method's barrier is along the path whose top is the lowest found by ωB97M-V, though it may start from a minimum beside that path, and every method's highest free energy is on that same path, which needn't be the lowest by the other methods. These calculations missed their check against measurements. ωB97M-V's barriers are 13 kJ/mol (17%) off on average for molecules in water, and order 49 of 53 clearly different pairs rightly, but its differences are about as far off as the measured ones are large. Against films' etch rates it's 27 kJ/mol (30%) off for Si, Ge and their compounds, and 44 (54%) too low for metals' oxides. It orders only 24 of 35 clear pairs of films rightly, and wrongly makes nitride faster than silica in dilute HF, and Ge slower than Si in H₂O₂."], "members": [{"member": "GeH₂(GeH₃)–H", "ωB97M-V": 189.3, "PBE0-D3(BJ)": 177.7, "r²SCAN-D4": 167.7, "LC-ωPBE-D3(BJ)": 189.8, "ωB97M-V in C-PCM": 200.4}, {"member": "GeH(GeH₃)F–H", "ωB97M-V": 142.3, "PBE0-D3(BJ)": 128.3, "r²SCAN-D4": 114.7, "LC-ωPBE-D3(BJ)": 140.1, "ωB97M-V in C-PCM": 150.0}], "agreement": {"margin": 4.0, "all methods": {"on_each_member's_sign": {"agree": 2, "disagree": 0}, "on_each_pair's_order": {"agree": 1, "disagree": 0}}, "PBE0-D3(BJ) against ωB97M-V": {"on_each_member's_sign": {"agree": 2, "disagree": 0}, "on_each_pair's_order": {"agree": 1, "disagree": 0}, "mean_difference": -12.8, "mean_absolute_difference_as_percent_of_the_mean_size": 7.7, "mean_absolute_difference_in_changes_between_members_as_percent_of_their_mean_size": 5.1}, "r²SCAN-D4 against ωB97M-V": {"on_each_member's_sign": {"agree": 2, "disagree": 0}, "on_each_pair's_order": {"agree": 1, "disagree": 0}, "mean_difference": -24.6, "mean_absolute_difference_as_percent_of_the_mean_size": 14.8, "mean_absolute_difference_in_changes_between_members_as_percent_of_their_mean_size": 12.8}, "LC-ωPBE-D3(BJ) against ωB97M-V": {"on_each_member's_sign": {"agree": 2, "disagree": 0}, "on_each_pair's_order": {"agree": 1, "disagree": 0}, "mean_difference": -0.85, "mean_absolute_difference_as_percent_of_the_mean_size": 0.8, "mean_absolute_difference_in_changes_between_members_as_percent_of_their_mean_size": 5.7}, "ωB97M-V in C-PCM against ωB97M-V": {"on_each_member's_sign": {"agree": 2, "disagree": 0}, "on_each_pair's_order": {"agree": 1, "disagree": 0}, "mean_difference": 9.4, "mean_absolute_difference_as_percent_of_the_mean_size": 5.7, "mean_absolute_difference_in_changes_between_members_as_percent_of_their_mean_size": 7.2}}}, {"quantity": "the free energy of the whole reaction with the neutral reagent, between separate molecules with no explicit water at 25 °C, in kJ/mol", "methods_and_checks": ["Each cluster is a free molecule, whose name gives the bond that breaks after a dash, or as atoms 1 and 2 of its SMILES, and one step's rate isn't a film's etch rate. The functionals' values are def2-TZVPD single points by PySCF 2.15.1, in SMD water unless another continuum is named, on B3LYP-D4's structures, which a learned potential proposed, and with B3LYP-D4's vibrations. Any CCSD(T) is Psi4 1.11's DLPNO, with MP2's correction to the basis limit and ωB97M-V's solvation. The separate reactants are the cluster alone, and the etchant with its waters, each at 1 mol/L but for water, which is pure.", "Against eight measured equilibria, ωB97M-V's net reactions are 28 kJ/mol (109%) too favourable for the four in which HF replaces a borate's OH, and 6 (47%) off on average for the rest."], "members": [{"member": "GeH₂(GeH₃)–H", "ωB97M-V": 4.1, "PBE0-D3(BJ)": 9.6, "r²SCAN-D4": -0.1, "LC-ωPBE-D3(BJ)": 8.1, "CCSD(T)": 7.4, "ωB97M-V in C-PCM": 2.5}, {"member": "GeH(GeH₃)F–H", "ωB97M-V": -18.3, "PBE0-D3(BJ)": -12.8, "r²SCAN-D4": -24.6, "LC-ωPBE-D3(BJ)": -14.3, "CCSD(T)": -15.7, "ωB97M-V in C-PCM": -21.3}], "agreement": {"margin": 4.0, "all methods": {"on_each_member's_sign": {"agree": 1, "disagree": 0, "too_close_to_tell": 1}, "on_each_pair's_order": {"agree": 1, "disagree": 0}}, "PBE0-D3(BJ) against ωB97M-V": {"on_each_member's_sign": {"agree": 2, "disagree": 0}, "on_each_pair's_order": {"agree": 1, "disagree": 0}, "mean_difference": 5.5, "mean_absolute_difference_as_percent_of_the_mean_size": 49.1, "mean_absolute_difference_in_changes_between_members_as_percent_of_their_mean_size": 0.0}, "r²SCAN-D4 against ωB97M-V": {"on_each_member's_sign": {"agree": 1, "disagree": 0, "too_close_to_tell": 1}, "on_each_pair's_order": {"agree": 1, "disagree": 0}, "mean_difference": -5.25, "mean_absolute_difference_as_percent_of_the_mean_size": 46.9, "mean_absolute_difference_in_changes_between_members_as_percent_of_their_mean_size": 9.4}, "LC-ωPBE-D3(BJ) against ωB97M-V": {"on_each_member's_sign": {"agree": 2, "disagree": 0}, "on_each_pair's_order": {"agree": 1, "disagree": 0}, "mean_difference": 4.0, "mean_absolute_difference_as_percent_of_the_mean_size": 35.7, "mean_absolute_difference_in_changes_between_members_as_percent_of_their_mean_size": 0.0}, "CCSD(T) against ωB97M-V": {"on_each_member's_sign": {"agree": 2, "disagree": 0}, "on_each_pair's_order": {"agree": 1, "disagree": 0}, "mean_difference": 2.95, "mean_absolute_difference_as_percent_of_the_mean_size": 26.3, "mean_absolute_difference_in_changes_between_members_as_percent_of_their_mean_size": 3.1}, "ωB97M-V in C-PCM against ωB97M-V": {"on_each_member's_sign": {"agree": 1, "disagree": 0, "too_close_to_tell": 1}, "on_each_pair's_order": {"agree": 1, "disagree": 0}, "mean_difference": -2.3, "mean_absolute_difference_as_percent_of_the_mean_size": 20.5, "mean_absolute_difference_in_changes_between_members_as_percent_of_their_mean_size": 6.3}}}]}